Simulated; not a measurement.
{"formula": "Ni5PdGa2", "space_group": "Pbam", "property": "plasma frequency and Fermi velocity", "method": {"name": "r²SCAN", "program": "The DFT code and BoltzTraP2 26.3.1", "known_error": "In our tests on 28 metals, its plasma frequencies missed the measured ones by 13% in the median and were mostly too high, most of all in the magnets Fe and FeSn, at 1.7 and 2.6 times the measured."}, "notes": ["BoltzTraP2 interpolated the bands from 3402 irreducible k-points. The sums over the Fermi surface are at 300 K, without spin–orbit coupling. The plasma frequency is Drude's, unscreened. All electrons are taken to have one mean free path λ, which isn't calculated. Correlations that make electrons heavier are left out.", "These are the figures of the magnetic order that is given, and can change much with that order.", "The remaining notes are on the crystal's structure and ground state.", "r²SCAN can give a metal moments that are too large, or that the real one lacks, and can choose the wrong order."], "values": {"plasma_frequency_eV": 3.92, "rms_fermi_velocity_1e5_m_per_s": 3.62, "resistivity_times_mean_free_path_1e-16_ohm_m2": 13.5, "lowest_plasma_frequency_eV": 3.79, "highest_plasma_frequency_eV": 4.13, "resistivity_times_mean_free_path_along_best_axis_1e-16_ohm_m2": 12.0, "resistivity_times_mean_free_path_along_worst_axis_1e-16_ohm_m2": 15.0, "spin_polarisation_of_current_percent": 14}, "structure": {"cell": {"a": 5.125, "b": 10.227, "c": 3.58}, "sites": [["Ni", "2a", 0, 0, 0], ["Ni", "4g", 0.0066, 0.2456, 0], ["Ni", "4h", 0.2392, 0.8698, 0.5], ["Pd", "2c", 0, 0.5, 0], ["Ga", "4h", 0.2464, 0.1281, 0.5]], "relaxed_in": "r²SCAN", "starting_structure": "a calculated one from the Alexandria database"}, "ground_state": {"method": "r²SCAN", "program": "dft", "energy_above_hull_meV_per_atom": 47, "magnetic_order": "ferromagnetic"}, "notes_on_the_results": {"notes": ["The plasma frequency is 4.13 eV along c, 3.84 along a and 3.79 along b, with a root mean square of 3.92.", "The resistivity times λ is 12.0 × 10⁻¹⁶ Ω m² along c, 13.8 along a and 15.0 along b, with a harmonic mean of 13.5.", "The mean plasma frequency is 2.97 eV for the majority spin and 2.56 eV for the minority spin, which add in squares. In these sums the two spins have 0.10 and 0.42 states per eV and atom, with root-mean-square velocities of 6.18 and 2.64 × 10⁵ m/s. With one relaxation time, the current's spin polarisation is 14%, in favour of the majority spin."]}, "run_times": {"this_property": ["r²SCAN single point with band energies, 23 runs (16 atoms, 512 k-points, spin-polarised): from 37 s (bands at 198 k-points) to 3.1 min (bands at 309 k-points) on 16 vCPUs, summing to 26 min.", "BoltzTraP2, band interpolation and Boltzmann transport, 4 runs (16 atoms, 25 bands): from 8 s (88 irreducible k-points) to 19 s (1,235 irreducible k-points) on 4 vCPUs (AMD EPYC), summing to 46 s.", "BoltzTraP2, band interpolation and Boltzmann transport (16 atoms, 25 bands, 3,402 irreducible k-points): 61 s on 32 vCPUs (AMD EPYC).", "Together these used 7.6 vCPU-hours."]}}